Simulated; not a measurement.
{"formula": "Cu2B2SeS3", "space_group": "C2", "property": "point defect", "of": {"defect": "Se vacancy"}, "method": {"name": "r²SCAN supercell at one k-point, searched from several starting structures in PBEsol, corrected for its size, and set against HSE06's band edges", "program": "VASP 6.6.1, with our DFT code for the band edges and the permittivity, and pydefect 0.10.1 for the correction", "known_error": "Seven anion vacancies' levels were 0.6 eV from measured ones on average; formation energies were 0.5 eV off for Schottky and Frenkel pairs, nearly all in halides, and a like calculation of neutral oxygen vacancies was 0.8 eV off."}, "notes": ["Charges from +2 to −2 were calculated, in a supercell of 64 atoms whose images lie 10.2 Å apart. There, at one mean-value k-point, away from Γ, VASP relaxed 14 defect structures with PBEsol, and then, with r²SCAN, the best at each charge that the defect held. A relaxation stops, often at its first step in the second functional, once it is predicted to gain under 4 meV more in the first or 8 meV in the second, and that gain is counted. One that runs out of steps may have up to 50 meV left. The size correction (after Kumagai and Oba) uses a static permittivity of 9.2 to 9.5 by axis.", "The remaining notes are on the crystal's structure and ground state.", "r²SCAN puts Cu's and Ag's filled d levels too high, so such a compound's gap is typically 0.6 to 1.1 eV too narrow, and can close."], "values": {"host_band_gap_eV": 2.57, "stable_charges": [2, 0, -1, -2], "transition_levels": [{"charges": "+2/0", "above_valence_band_eV": 0.52, "below_conduction_band_eV": 2.05}, {"charges": "0/-1", "above_valence_band_eV": 1.37, "below_conduction_band_eV": 1.2}, {"charges": "-1/-2", "above_valence_band_eV": 2.01, "below_conduction_band_eV": 0.56}], "formation_energy_with_fermi_level_at_valence_band_top_eV": {"+2": 1.29, "+1": 2.24, "0": 2.32, "-1": 3.69, "-2": 5.7}, "formation_energy_with_fermi_level_in_mid_gap_eV": 2.32, "growth_for_these_energies": {"favours_the_defect": "most", "chemical_potentials_from_elements_at_0_K_eV": {"Se": -0.25}, "in_equilibrium_with": ["the phases into which the crystal would decompose, in its place", "solid BS from our own calculations", "solid CuBS₂ from the Materials Project", "solid Cu₃BSe₄ from Alexandria", "solid CuB₄S₂ from our own calculations"]}, "opposite_growth": {"chemical_potentials_from_elements_at_0_K_eV": {"Se": -0.17}, "in_equilibrium_with": ["the phases into which the crystal would decompose, in its place", "solid BS from our own calculations", "solid CuBS₂ from the Materials Project", "solid Cu₃BSe₄ from Alexandria", "solid B₂S₃ from our own calculations"], "adds_to_formation_energy_eV": 0.08}, "unpaired_electrons": {"+2": 0, "0": 0, "-1": 1, "-2": 0}, "capture_of_a_carrier": {"charge_before": -1, "captures": "hole", "zero_phonon_line_eV": 1.37, "relaxation_energy_eV": 0.2, "mean_phonon_energy_meV": 48, "huang_rhys_factor": 4.1, "classical_barrier_to_nonradiative_capture_eV": 1.74, "emission_peak_if_radiative_eV": 1.17, "emission_width_at_300_K_eV": 0.27}}, "structure": {"cell": {"a": 10.436, "b": 5.014, "c": 5.116, "beta": 118.37}, "sites": [["Cu", "4c", 0.1335, 0, 0.8728], ["B", "4c", 0.1283, 0.5226, 0.3879], ["Se", "2a", 0, 0.3104, 0], ["S", "2b", 0, 0.7168, 0.5], ["S", "4c", 0.2499, 0.7674, 0.3059]], "relaxed_in": "r²SCAN", "starting_structure": "a calculated one from the Open Quantum Materials Database"}, "ground_state": {"method": "r²SCAN", "program": "our DFT code", "energy_above_hull_meV_per_atom": 21, "magnetic_order": "none"}, "notes_on_the_results": {"notes": ["Aligned by the mean electrostatic potential, HSE06's valence-band top lies 0.67 eV below r²SCAN's, and its conduction-band bottom 0.08 eV above r²SCAN's, whose gap is 1.82 eV with the supercell's settings. Unless it is said below, a deep level stays put while those edges move, so its depth changes by that edge's shift.", "The level (+2/0) takes more than one electron at once (negative U), and there the charge +1 lies 0.44 eV higher.", "At a charge of +2, its 2 nearest B (at first 2.08 Å away) move about 0.6 Å outwards, and its 2 nearest Cu (at first 2.38 Å away) move about 0.3 Å outwards. At a charge of 0, one Cu atom nearby moves 2.2 Å, into the empty site, and then has 2 B at 2.11 Å and 1 Cu at 2.53 Å. At a charge of −1, with one unpaired electron and 63% of the atoms' spin on one Cu and two B, one Cu atom nearby moves 2.4 Å, into the empty site, and then has 2 B at 2.04 Å and 1 Cu at 2.50 Å. At a charge of −2, one Cu atom nearby moves 2.6 Å, into the empty site, and then has 2 B at 1.97 Å and 1 Cu at 2.45 Å.", "These energies put the crystal 21 meV per atom above its competing phases of other formulas, which is within the functional's error, so it is taken as level with them, which narrows the chemical potentials' range or fixes them.", "At a charge of −1 the defect can capture a hole from the valence-band top, which frees 1.37 eV. The atoms then move, by 2.1 amu^½ Å in mass-weighted distance, and give 0.20 eV to phonons, so the emission peaks at 1.17 eV. Of that relaxation, 0.03 eV is the correction for the cell's size, mostly for the ions' polarisation beyond it. The motion and its forces are only those within the cell. By the forces that set off that motion, the phonons' mean energy is 48 meV, and so the Huang–Rhys factor is 4.1. That makes the band 0.23 eV wide at half its height in the cold, and 0.27 eV at 300 K. The two states' parabolas cross 1.7 eV up, which is the classical barrier to capture without light. Any error in HSE06's gap passes into these energies. Stiff modes rule the phonons' mean energy, so the Huang–Rhys factor is a lower bound. In our tests in GaN, this method's emission peaks were 0.15 to 0.9 eV too low.", "The level (+2/0) lies inside r²SCAN's own valence band, and would leave the gap if it moved with that edge to HSE06's. At a charge of 0, −1 and −2 it has in effect become Cu on Se's site beside a vacancy of Cu. No barrier to that change was calculated, so a plain vacancy may persist, with other levels. Only the nearest neighbours are listed, so longer bonds may be left out. HSE06 often makes so wide a gap too narrow, by a few tenths of an eV or, in the widest, by over 2 eV, so levels may lie further from one edge or both than is given, and one just inside the true gap may be missed. The edges' error also passes into the formation energies of charged states, and of those with a shallow or localised carrier."]}, "run_times": {"this_property": ["Our DFT code, r²SCAN single point (8 atoms, 75 k-points): 9 s on 4 vCPUs (AMD EPYC).", "Our DFT code, HSE06 single point with band energies (8 atoms, 75 k-points, bands at 3 k-points): 45 s on 16 vCPUs (AMD EPYC).", "Our DFT code, r²SCAN single point with band energies (8 atoms, 180 k-points, bands at 4 k-points): 15 s on 4 vCPUs (AMD EPYC).", "Our DFT code, r²SCAN DFPT Γ-point phonons, permittivity and Born charges with their ground state (8 atoms, 128 k-points, further k-points of its own for the field's response): 28 s on 16 vCPUs (AMD EPYC).", "pydefect, finite-size charge corrections, 16 runs: 2 to 3 s each on 4 vCPUs, summing to 37 s.", "Its runs, timed or not, include those on the perfect crystal, and any on an element, but not those behind its hull of competing phases."]}}